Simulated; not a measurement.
{"formula": "SrPtSi3", "space_group": "I4mm", "property": "electric field gradients and quadrupole couplings", "method": {"name": "r²SCAN", "program": "dft", "known_error": "These runs use's own PAW data, which differ from the ground state's."}, "notes": ["The gradients are for atoms at rest. Vzz is the tensor's principal value of largest size. A coupling is the size of eQVzz/h, for the isotope's tabulated quadrupole moment Q (Stone, IAEA, INDC(NDS)-0833, 2021). A site's number counts its element's sites in the structure's order.", "Spin–orbit coupling is left out, which can move the gradients at and beside Pt. In our tests it moved some heavy elements' by next to nothing, and Bi's in Bi₂Se₃ by over half.", "We haven't compared a gradient at Pt with measurement, so the known error doesn't cover it."], "caution": "Some of these results are doubtful; see the notes after them.", "values": {"sites": {"Sr": {"Vzz_1e21_V_per_m2": 2.45, "asymmetry": 0.0, "isotope": "87Sr", "quadrupole_coupling_size_MHz": 18.1, "highest_NQR_line_MHz": 3.01}, "Pt": {"Vzz_1e21_V_per_m2": -7.67, "asymmetry": 0.0, "Vzz_axis": "along c (towards a neighbouring Si)"}, "Si1": {"Vzz_1e21_V_per_m2": -3.12, "asymmetry": 0.0}, "Si2": {"Vzz_1e21_V_per_m2": 4.49, "asymmetry": 0.47}}}, "structure": {"cell": {"a": 4.32, "c": 9.909}, "sites": [["Sr", "2a", 0, 0, 0], ["Pt", "2a", 0, 0, 0.3554], ["Si", "2a", 0, 0, 0.6028], ["Si", "4b", 0, 0.5, 0.2428]], "relaxed_in": "r²SCAN", "starting_structure": "a calculated one, made by putting other elements into a structure from the Materials Project or the Crystallography Open Database and relaxing it with the learned potential PET-OMat"}, "ground_state": {"method": "r²SCAN", "program": "dft", "energy_above_hull_meV_per_atom": 0, "magnetic_order": "none"}, "notes_on_the_results": {"notes": ["By Löwdin's projections in the DFT code, Pt's d orbitals hold 8.93 electrons, and dxy + dx²−y² − (dxz + dyz)/2 − dz² is −0.06, with z along the axis of Vzz. These counts move charge from anions to cations, so they compare only between sites with like neighbours, and to about 0.03 electron. A positive imbalance makes Vzz more positive, but uneven p orbitals, which aren't counted, often outweigh it.", "The gradient at Pt is what is left of large parts that cancel.", "At Sr, Si1 and Si2, a coarser mesh of k-points may change the gradient by up to a quarter, or by 0.04 × 10²¹ V/m² where it is small."]}, "run_times": {"this_property": ["r²SCAN single point with electric field gradients (5 atoms, 4,500 k-points): 25 s on 4 vCPUs (Intel Xeon).", "r²SCAN single point with electric field gradients on a coarser k-mesh as a check (5 atoms, 2,025 k-points): 32 s on 4 vCPUs (Intel Xeon).", "r²SCAN single point (5 atoms, 972 k-points): 12 s on 4 vCPUs (AMD EPYC).", "Together these used 4.6 vCPU-minutes."]}}